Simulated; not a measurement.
{"formula": "SrAgAlF6", "space_group": "P-31c", "property": "Seebeck coefficient against doping and temperature", "of": {"carriers": "holes"}, "method": {"name": "Boltzmann equation at a constant relaxation time, on r²SCAN's bands with spin–orbit coupling", "program": "The DFT code and BoltzTraP2 26.3.1", "known_error": "In our only tests with gaps over 1 eV in r²SCAN, on three oxides and TiCoSb, whose gaps reach 2.2 eV, it fell short of all 14 measured coefficients, typically by a third. Our checks add no k-points between the lines that a note describes, so a value can occasionally be off by several times what they show, above all where many bands cross near an edge, as in a supercell."}, "notes": ["Each mass is that of one parabolic band with as many holes and the same conductivity or Seebeck coefficient.", "While one sign of carrier conducts, the coefficient depends on how the relaxation time changes with energy, and not on its length. The second set of values has scattering in proportion to the density of states, which in doped crystals missed measurements by more, nearly always falling short, and sometimes had the wrong sign.", "Doping only moves the Fermi level in the static crystal's bands, which is crude at 10²¹ per cm³. Phonon drag and polarons are left out, and whether the crystal can be so doped or so heated isn't calculated.", "The remaining notes are on the crystal's structure and ground state.", "r²SCAN puts Cu's and Ag's filled d levels too high, so such a compound's gap is typically 1 to 2 eV too narrow, and can close."], "caution": "Some of these results are doubtful; see the notes after them.", "structure": {"cell": {"a": 5.661, "c": 9.487}, "sites": [["Ag", "2c", "1/3", "2/3", 0.25], ["Sr", "2b", 0, 0, 0], ["Al", "2d", "2/3", "1/3", 0.25], ["F", "12i", 0.0791, 0.3972, 0.6395]], "relaxed_in": "r²SCAN", "starting_structure": "a calculated one from the Open Quantum Materials Database"}, "values": {"net_doping_per_cm3": [1e+18, 1e+19, 1e+20, 1e+21], "seebeck_coefficient_microvolt_per_K": {"300 K": [838, 640, 441, 242], "600 K": [880, 682, 483, 284], "900 K": [890, 692, 493, 293]}, "seebeck_coefficient_with_scattering_by_density_of_states_microvolt_per_K": {"300 K": [837, 639, 441, 244], "600 K": [889, 690, 492, 293], "900 K": [896, 697, 499, 299]}, "seebeck_coefficient_by_axis_microvolt_per_K": {"a": {"300 K": [838, 640, 441, 242], "600 K": [880, 682, 483, 284], "900 K": [890, 692, 493, 293]}, "c": {"300 K": [null, null, null, null], "600 K": [null, null, null, null], "900 K": [null, null, null, null]}}, "conductivity_over_relaxation_time_1e18_per_ohm_m_s": {"300 K": [0.00027, 0.0027, 0.026, 0.25], "600 K": [0.00015, 0.0015, 0.015, 0.14], "900 K": [0.00011, 0.0011, 0.011, 0.1]}, "conductivity_over_relaxation_time_by_axis_1e18_per_ohm_m_s": {"a": {"300 K": [0.00039, 0.0039, 0.039, 0.37], "600 K": [0.00022, 0.0022, 0.022, 0.21], "900 K": [0.00016, 0.0016, 0.016, 0.15]}, "c": {"300 K": [null, null, null, null], "600 K": [null, null, null, null], "900 K": [null, null, null, null]}}, "fermi_level_below_the_valence_band_top_eV": {"300 K": [-0.22, -0.16, -0.1, -0.04], "600 K": [-0.47, -0.36, -0.24, -0.11], "900 K": [-0.74, -0.56, -0.38, -0.2]}, "conductivity_mass_in_electron_masses": {"300 K": [110, 110, 110, 110], "600 K": [190, 190, 190, 200], "900 K": [260, 260, 260, 270]}, "seebeck_mass_in_electron_masses": {"300 K": [14, 14, 14, 14], "600 K": [10, 10, 10, 9.6], "900 K": [7.2, 7.2, 7.2, 6.9]}, "highest_power_factor_over_relaxation_time_1e10_W_per_m_K2_s": {"300 K": 1.4, "600 K": 1.2, "900 K": 0.89}, "doping_at_that_power_factor_per_cm3": {"300 K": 1e+21, "600 K": 1e+21, "900 K": 1e+21}, "seebeck_coefficient_at_that_power_factor_microvolt_per_K": {"300 K": 242, "600 K": 284, "900 K": 293}, "gap_of_these_bands_eV": 3.47}, "ground_state": {"method": "r²SCAN", "program": "dft", "energy_above_hull_meV_per_atom": 45, "magnetic_order": "none"}, "notes_on_the_results": {"notes": ["The holes are so heavy that they may hop rather than move in bands, which the calculation assumes.", "The bands have a gap of 3.47 eV, against a gap of 3.56 eV without spin–orbit coupling.", "Within 0.3 eV of their top, the valence bands have maxima at Γ (one valley), at A (one valley), at Γ (one valley, 0.07 eV lower) and at A (one valley, 0.08 eV lower). Valleys with a barrier of under 15 meV between them count as one. Where two bands cross, the interpolation can make the crossing look like a valley.", "The sums count the calculated bands' states within 1.2 eV of the band edges, with BoltzTraP2's limit on the Fermi function's argument (fd._FD_XMAX) set to 60. For the second set, our script finds the mean squared velocity at each energy in bins of 0.005 meV, on up to eight randomly shifted k-meshes.", "BoltzTraP2 interpolated the bands from 150 k-points that symmetry leaves distinct, and misses further points near the edges by about 1 meV. The crystal's lattice planes lie up to 9.5 Å apart, so each k-point near a band edge was put on a line of 16 across the zone, at right angles to those planes. As a check, the sums were repeated with lines of half as many, and with a Fourier series that is smoother from one line to the next, each time with other random shifts. That changes the given tables of Seebeck coefficients and conductivities by 1% or less, with a coefficient's size taken as at least 86 μV/K and at most 500. Any that it changes by over 5%, or doesn't give, is null, as is an axis's coefficient wherever its conductivity is. So is any mass or power factor that rests on one, or itself changes by over 10%, or whose best doping isn't settled.", "The values without an axis are for grains of all orientations side by side. It can conduct under 5% as well along c as it does at best, so the coefficient there is of little use.", "The highest power factor is sought among the dopings of 10¹⁷ to 10²¹ per cm³ that give the coefficient the carriers' own sign, and leave the Fermi level within 0.5 eV of the gap. At 300, 600 and 900 K it is still rising at one of those limits."]}, "run_times": {"this_property": ["r²SCAN+SOC single point with band energies, 2 runs (18 atoms, 48 k-points): 11 s (bands at 36 k-points) and 39 s (bands at 28 k-points) on 16 vCPUs.", "r²SCAN+SOC single point with band energies (18 atoms, 48 k-points, bands at 112 k-points): 77 s on 16 vCPUs (Intel Xeon).", "BoltzTraP2, band interpolation and Boltzmann transport, 3 runs (18 atoms, 12 bands): from 12 s (78 irreducible k-points) to 18 s (150 irreducible k-points) on 4 vCPUs (AMD EPYC), summing to 46 s.", "BoltzTraP2, band interpolation and search for valleys (18 atoms, 12 bands, 44 irreducible k-points): 2 s on 4 vCPUs (Intel Xeon).", "Together these used 37 vCPU-minutes."]}}